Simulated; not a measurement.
{"property": "adsorption energy", "adsorbate": "HfCl4", "adsorbate_name": "hafnium tetrachloride", "adsorbate_formula": "Cl4Hf", "surface": "amorphous SiO₂ with 4.1 OH per nm²", "series": ["Adsorption of compounds of Hf on amorphous SiO₂ with 4.1 OH per nm², changing the ligands", "Adsorption of the compounds MCl4 on amorphous SiO₂ with 4.1 OH per nm², changing the central atom M", "Adsorption of HfCl4 on hydroxylated amorphous oxides, changing the oxide", "Adsorption of HfCl4 on hydroxylated SiO₂, changing its form and face", "Adsorption of HfCl4 on the metals, nitrides and oxides that meet in selective deposition, changing the surface", "Adsorption of HfCl4 on amorphous SiO₂, changing how the surface is ended"], "definition": "The energy of the slab with one adsorbate, less those of the relaxed clean slab and the free adsorbate, so that a negative one means binding. It has no zero-point, thermal or spin–orbit term.", "method": "Plane-wave PAW DFT, with a dipole correction and Gaussian smearing of 0.01 eV, extrapolated to none. r²SCAN+rVV10 relaxed the slabs at a cutoff of 570 eV with the Γ point. rev-vdW-DF2, RPBE-D3, HSE06-D3 and ωB97M-V are self-consistent single points on those structures, at 510 eV (570 for ωB97M-V). D3 is the dftd3 library's, with zero damping for RPBE and Becke–Johnson damping for HSE06. The free adsorbate is in a box, at Γ. The DFT code's cutoffs are the middle of a smooth edge, and its single points have its search for lower electronic states. The slab's runs have no spin, and that with the adsorbate was tested for a magnetic state.", "slab": "The slab was cut from a glass that the learned potential PET-MAD-S 1.6 quenched from the melt, and that r²SCAN+rVV10 relaxed to zero stress. Its lower part is held, and the cut bonds there are capped with H or OH. That potential chose which silanols to condense, and annealed the top, and r²SCAN+rVV10 then chose among several forms. Its cell has 60 O, 29 Si and 12 H, and one adsorbate on one side, which is 0.69 per nm².", "search": "The learned potential PET-MAD with D3 and another learned potential proposed poses from 208 starts and 72 further moves. DFT took a few steps in 10 trials, and went on to relax 4. The search was for the whole molecule, and didn't look for its reactions, whose products may lie much lower. Starts were put in contact, so a barrier may lie between the gas and a structure here.", "known_errors": "Against 14 measured energies of small molecules on hydroxylated silica, r²SCAN+rVV10 failed our check. It missed them by 0.51 eV on average (95% of their mean), mostly binding too strongly, and changes between like cases by 0.30 eV (326%). The other methods' errors in the energies were 83% in rev-vdW-DF2, 78% in RPBE-D3, 101% in HSE06-D3 and 93% in ωB97M-V. All but one of those cases set a powder against the best site of a small patch of glass, which has deep hollows and strained Si. They leave out additions across a Si–O bond, by a rule made after the first results. On quartz, the one crystal, r²SCAN+rVV10's error was 5%. None of those adsorbates had Cl or Hf. In 76 adsorptions of molecules on silicon and, less often, its oxide and nitride, mostly weak ones, the mean differences from our values corrected to CCSD(T) were 8% (0.05 eV) for r²SCAN+rVV10, 10% for rev-vdW-DF2, 12% for ωB97M-V, 15% for RPBE-D3 and 17% for HSE06-D3. In 70 random cases, two searches that were at least as thorough as this one differed by over 0.05 eV in five (by up to 1.2 eV, or about 50%), and in a sixth only one of them found a minimum with the molecule whole. So a lower structure is missed in a few per cent or more. In 25 cases, 1.3 to 2 times the area moved the energy by 0.02 eV on average (1%), and 0.19 at most. In 27 cases on nine crystalline faces, a slab half as thick again moved it by 0.01 eV on average (1%) and 0.08 at most, but on rutile TiO₂(110) the thickness moved it by up to 0.3 eV (12%). ", "notes": ["This is one patch of 1.5 nm² of one glass, whose sites differ from each other and from other patches'. It has strained small rings, and hollows about 5 Å deep.", "The energies here count from a higher, metastable form."], "doubts": ["Some of these results are doubtful; see the notes after them."], "adsorption_energy_eV": {"r²SCAN+rVV10": -1.33, "rev-vdW-DF2": -1.04, "RPBE-D3": -0.92, "HSE06-D3": -1.36, "ωB97M-V": -1.44}, "agreement": "The 5 functionals agree on the sign. They span 0.52 eV, or 39% of r²SCAN+rVV10's value.", "log10_of_the_desorption_rate_per_s": {"about": "Only an estimate, which takes the binding energy for the barrier. Its prefactor of 1e16 per second is assumed, and could be off by two or three powers of ten. Each 0.1 eV of error in the energy is about another, and r²SCAN+rVV10 mostly binds too strongly, so the true rate is probably higher, and may lie outside the range. A reaction may come first.", "150 °C": {"r²SCAN+rVV10": 0, "range_over_the_functionals": [-1, 5]}, "300 °C": {"r²SCAN+rVV10": 4, "range_over_the_functionals": [3, 8]}}, "in_r²SCAN+rVV10": {"geometry": {"about": "A bond here is a distance within 0.4 Å of the sum of two covalent radii, or 0.3 Å with H.", "binding": "Its Hf is bonded to 2 O of the surface. It accepts 1 hydrogen bond.", "bonds_to_the_surface": {"adsorbate Hf (which had bonds to 4 Cl) to surface O (which had bonds to 1 H and 1 Si)": {"ang": [2.32, 2.35], "bond_index_ICOBI": [0.29, 0.27]}}, "hydrogen_bonds_ang": [{"surface O–H···Cl": 2.35}], "height_of_its_lowest_Cl_over_the_outermost_O_ang": 0.01, "its_most_changed_bonds_free_and_adsorbed_ang": {"Hf–Cl": [[2.3, 2.439], [2.3, 2.415], [2.3, 2.323], [2.3, 2.315]]}, "largest_move_in_the_slab_but_for_H_ang": {"O": 1.17}, "shortest_distance_to_its_periodic_images_ang": 8.23}, "parts_of_the_energy_eV": {"straining_the_slab": 0.52, "straining_the_adsorbate": 1.05, "joining_the_two_in_those_shapes": -2.9}, "rVV10's_term_within_the_whole_eV": -0.45, "bader_charges_e": {"net_on_the_adsorbate's_atoms": -0.04, "at_its_closest_bonds_before_and_after": {"adsorbate Hf (which had bonds to 4 Cl)": [2.39, 2.52], "surface O (which had bonds to 1 H and 1 Si)": [-1.45, -1.47]}}, "dipole_of_the_free_adsorbate_debye": 0.01, "shift_of_the_vacuum_level_on_adsorption_eV": 0.83, "vibrations": {"about": "Harmonic and unscaled. The slab is fixed but for atoms bonded to the adsorbate (unless 6.5 or more times as heavy as their partner), so some modes are partly the slab's. The zero-point change is with all of it fixed. The adsorbed list has only modes with over 12% of their kinetic energy on the adsorbate, so it may lack the Hf–O stretching against the surface, in which mostly the slab's lighter atom moves. Modes against the surface are rough, and those under 100 cm⁻¹ aren't listed.", "free_per_cm": [398, 396, 396, 383, 103, 103, 103, 103, 103], "adsorbed_per_cm": [378, 372, 349, 309, 291, 155, 142, 138, 125, 107], "change_of_zero_point_energy_on_adsorption_eV": 0.02}, "other_relaxed_structures": [{"binding": "Its Hf is bonded to 2 O of the surface. It accepts 1 hydrogen bond.", "closest_bonds": ["adsorbate Hf (which had bonds to 4 Cl) to surface O (which had bonds to 1 H and 1 Si), 2.29 Å", "adsorbate Hf (which had bonds to 4 Cl) to surface O (which had bonds to 1 H and 1 Si), 2.34 Å"], "energy_from_the_same_zero_eV": -1.27}, {"binding": "No atom of it is within bonding distance of the surface. It accepts 1 hydrogen bond.", "energy_from_the_same_zero_eV": -0.67}], "structure": {"about": "In Å, from the slab's nearest atom, with z along the outward normal.", "cell_ang": [[12.048, 0.0, 0.0], [-0.184, 12.041, 0.0], [0.0, 0.0, 32.0]], "adsorbate": ["Hf 0.26 -1.39 1.84", "Cl 1.02 -3.10 3.23", "Cl 2.42 -0.31 1.74", "Cl -1.74 -2.56 1.09", "Cl -0.82 0.12 3.21"], "nearest_atoms_of_the_slab": ["O 0.00 0.00 0.00", "O 0.98 -2.50 -0.10", "H -0.48 -4.54 0.96", "H 0.87 0.43 -0.06", "H 3.82 1.95 1.52", "H 0.36 -2.15 -0.76", "O -2.56 0.32 -0.07", "O 0.29 -5.01 0.61", "O 3.33 0.74 -1.17", "O 3.95 2.52 0.76", "Si 3.06 2.23 -0.55", "O 1.46 2.38 -0.28", "O -4.79 -1.07 -0.14", "Si 1.29 -4.13 -0.32", "O -2.99 -1.25 -2.10", "Si -3.71 -0.26 -1.03", "Si -1.21 0.97 -0.61", "O -0.59 -2.54 -2.50", "O 2.80 -4.37 0.11"]}}, "orbital_levels_from_the_vacuum_eV": {"about": "A thin slab's edges differ from a thick crystal's, and may be those of either face. An empty level within 1.2 eV of the vacuum is left out.", "r²SCAN+rVV10": {"clean_slab_over_the_whole_zone": {"highest_filled": -8.15, "lowest_empty": -1.94}, "free_adsorbate": {"highest_filled": -8.66, "lowest_empty": -2.77}, "with_the_adsorbate_on_the_mesh": {"highest_filled": -8.27, "lowest_empty": -3.04, "shares_of_those_on_the_adsorbate": [0.95, 0.92]}}, "HSE06": {"clean_slab_over_the_whole_zone": {"highest_filled": -9.09, "lowest_empty": -1.75}, "free_adsorbate": {"highest_filled": -9.29, "lowest_empty": -2.47}, "with_the_adsorbate_on_the_mesh": {"highest_filled": -8.89, "lowest_empty": -2.69, "shares_of_those_on_the_adsorbate": [0.95, 0.9]}}}, "notes_on_the_results": {"doubts": ["An atom of the slab more than 5 Å from the adsorbate moved by 1.1 Å, so the value may depend on the size of the cell."]}, "runs_below": "They are those on the slab with its adsorbate, and any that ran out of memory. The references' had like inputs, and are left out with their warnings. The first steps were stopped after six on purpose, which the DFT code can call a failure.", "run_times": ["relaxations with a learned potential, and not DFT, 2 runs (106 atoms): 1 to 30 s each on one shared H100.", "anneals by molecular dynamics, and relaxations with a learned potential, and not DFT (106 atoms): 22 s on one shared H100.", "search for poses with the learned potential PET-MAD-S 1.6.0 and D3 (106 atoms): 1,184 s on 16 vCPUs (AMD EPYC).", "r²SCAN+rVV10 first steps from several poses in the DFT code, 3 runs (106 atoms): 113 to 328 s each on 8 vCPUs (AMD EPYC).", "r²SCAN+rVV10 relaxation, 3 runs (106 atoms): 31 to 81 s each on 8 vCPUs (AMD EPYC).", "r²SCAN+rVV10 forces at displaced structures, for vibrations, in the DFT code (106 atoms): 1,067 s on 8 vCPUs (AMD EPYC).", "r²SCAN+rVV10 single point, 3 runs (106 atoms): 122 to 180 s each on 8 vCPUs (AMD EPYC).", "rev-vdW-DF2 and RPBE single points (106 atoms): 33 s on 8 vCPUs (AMD EPYC).", "HSE06 single point (106 atoms): 13 s on one H200.", "ωB97M-V single point (106 atoms): 26 s on one H200."]}